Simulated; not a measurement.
{"formula": "CsRbCuF6", "space_group": "C2", "property": "refractive index and optical absorption", "method": {"name": "r²SCAN by independent particles, moved to HSE06's gap, without excitons, local fields, phonons or spin–orbit coupling", "program": "dft", "known_error": "We have no test on magnets, and in our tests on 54 other crystals with direct gaps over 1.2 eV, it missed the refractive index measured below the gap by 3% on average."}, "notes": ["HSE06 can hold up moments and open a false gap in a compound of more than divalent copper that is really a metal.", "The onsets share the error of HSE06's gap. In our tests on 44 magnetic insulators of 3d metals, HSE06 missed the measured gap, mostly an edge of absorption, by 0.7 eV on average, and was usually too wide.", "Coordinates of k are in the reciprocal axes of the conventional cell.", "The remaining notes are on the crystal's structure and ground state.", "r²SCAN can choose the wrong magnetic order, or give one to a crystal that really has none."], "caution": "Some of these results are doubtful; see the notes after them.", "values": {"refractive_index_at_long_wavelengths": 1.59, "electronic_permittivity": 2.52, "refractive_index_at_589_nm": 1.68, "refractive_index_at_589_nm_by_polarisation": {"nearly perpendicular to the bc plane": 1.54, "along b": 1.67, "at 6° from c": 1.82}, "birefringence_at_long_wavelengths": 0.019, "birefringence_at_589_nm": 0.286, "abbe_number": null, "onset_of_direct_absorption_at_1_per_μm_eV": 2.02, "onset_above_band_gap_eV": 0.01, "onset_of_direct_absorption_at_10_per_μm_eV": 3.55, "direct_absorption_at_589_nm_per_μm": 9.3, "efficiency_of_an_ideal_solar_cell_0.5_μm_thick_by_direct_absorption_percent": 9.0}, "structure": {"cell": {"a": 6.405, "b": 11.04, "c": 5.537, "beta": 91.25}, "sites": [["Cs", "2a", 0, 0, 0], ["Rb", "2b", 0, 0.6604, 0.5], ["Cu", "2b", 0, 0.3271, 0.5], ["F", "4c", 0.1232, 0.2068, 0.6908], ["F", "4c", 0.1304, 0.4455, 0.6888], ["F", "4c", 0.2165, 0.3284, 0.3103]], "relaxed_in": "r²SCAN", "starting_structure": "a calculated one from the Alexandria database"}, "ground_state": {"method": "r²SCAN", "program": "dft", "energy_above_hull_meV_per_atom": 91, "magnetic_order": "ferromagnetic", "kind_of_order_is_decided_in_this_method": false}, "notes_on_the_results": {"notes": ["Every transition is moved up by 1.64 eV, which makes the least direct gap 2.02 eV, as in HSE06. That is also its band gap.", "The transition across r²SCAN's least direct gap, at the zone-boundary point k = (0, 1, 0), is forbidden or nearly so: its Kane energy 2|p|²/m is under 0.01 eV. No transition at that point up to 3.0 eV higher has a mean Kane energy of 1 eV.", "The polarisations' onsets lie close together: their spread, from where one reaches 1 per μm to where all do, is 0.01 eV.", "Up to 9 eV, the mean ε₂, smoothed by 0.1 eV, has 5 peaks, of which the lowest in energy and the most prominent are 0.70 at 2.1 eV, 2.5 at 4.3 eV, 4.6 at 5.5 eV and 4.7 at 6.2 eV.", "Light of 589 nm lies above the direct gap, so the index there is the real part of a complex one, which we haven't tested and which can change fast with the wavelength. The mean index doesn't rise from 656 nm to 486, where it is 1.71 and 1.64, so it has no Abbe number.", "Sunlight (AM1.5G) offers 14.2 mA/cm² above the band gap of 2.02 eV, of which a film 500 nm thick on a mirror, with no reflection at its front, absorbs 5.7. With only the radiative loss of a perfect absorber with that gap, a film's efficiency would be 9.0%. That is as uncertain as the absorption near the edge.", "The shift exceeds the gap that it corrects, so the strength of the absorption near the edge is uncertain. Where that absorption is strong, the index is uncertain too, even at long wavelengths. In a magnet one shift for all transitions is crude, and those within an ion's own shell, which colour many such crystals, are missing.", "The remaining notes are on the crystal's structure and ground state.", "The crystal's relaxation began in space group P312 with 9 atoms in the primitive cell, and didn't keep that symmetry.", "The magnetic order is undecided, since the lowest states are too close to rank with confidence.", "Without a U, the gap in r²SCAN of a compound with moments on an open d shell can be several times too narrow."]}, "run_times": {"this_property": ["HSE06 single point with band energies (9 atoms, 48 k-points, bands at 5 k-points, spin-polarised): 51 s on 16 vCPUs (Intel Xeon).", "r²SCAN single point with independent-particle optics (9 atoms, 192 k-points, 48-point k-mesh for the optics, 78 bands, k·p interpolation between the k-points, spin-polarised): 43 s on 16 vCPUs (Intel Xeon).", "r²SCAN single point with independent-particle optics (9 atoms, 192 k-points, 1 k-point for the optics, 12 empty bands, spin-polarised): 23 s on 16 vCPUs (AMD EPYC).", "Together these used 31 vCPU-minutes."]}}